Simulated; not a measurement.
{"step": "Mo(CH2CHCH2)3* → Mo(CH2CHCH2)2* + CH2CHCH2*", "face": "Mo(110)", "about": "Part of a network of reactions for the thermal atomic layer deposition of Mo on itself. The slab was cut from the crystal at rev-vdW-DF2's lattice (a = 3.149 Å), and is 6.7 Å thick, with its lowest 50% of atoms held. In rev-vdW-DF2's tests of this slab with Cl, CO and an adatom, a finer k-mesh than the energies' moved an energy of adsorption by up to 0.03 eV (1.5%), a wider cell (where the site was the same) by 0.02 eV (0.8%), and more held layers by 0.02 eV (0.9%), where the percentages are of those energies' mean size. ", "method": "Plane-wave PAW DFT in our DFT code. rev-vdW-DF2 made the structures and vibrations, from starts that learned potentials proposed, and r²SCAN+rVV10, optB88-vdW and RPBE are single points on those structures. optB88-vdW is close kin to rev-vdW-DF2, so their agreement shows little, and RPBE has no dispersion, so it binds large fragments too weakly. A star marks what is adsorbed. Each fragment is alone in its cell on a clean face, where a film that grows is crowded and rough. Energies are electronic, with no zero-point energy unless they say so. The slab is Mo100, with its lowest 50 atoms held, in a cell of 1.75 nm² by 25 Å, with a dipole correction. Its k-mesh is 2×2 shifted for structures and 3×3 for energies, which are extrapolated from a Gaussian smearing of 0.2 eV. Each energy had a search for lower electronic states. rev-vdW-DF2's also tested for a magnet, and the other methods have spin only where it found one. Wavenumbers are with the slab held still, so by the reduced mass the stretch of a bond to one of its atoms is too low, by up to about half where that atom is much the lighter. Reactants and products are each at their lowest found, and apart, from runs that aren't among those timed here. Atoms count as bonded within 1.22 times the sum of their covalent radii plus 0.1 Å, and hollows of different stacking aren't told apart.", "search": "The learned potential PET-MAD began 32 scans, and refined the lowest, which it also tried at 24 other places. Another learned potential climbed from 32 copies of the lowest tops. DFT tried 2 of the lowest paths, and a lower one may exist. Moves between sites and conformers are taken to be faster than the step. One calculator jumped between all these structures, which is the likely cause of any warning on its trajectory's energy.", "known_errors": ["Against 15 barriers of small molecules on Ru, Rh, Ir and NiAl, derived from measurements (three are those of functionals that match molecular beams, one of them RPBE), the mean absolute error was 0.41 eV (46% of the mean size) in rev-vdW-DF2, 0.50 (55%) in r²SCAN+rVV10, 0.35 (39%) in optB88-vdW and 0.16 (18%) in RPBE. On average rev-vdW-DF2 put the 7 from the gas 0.56 eV (77%) too low, the 5 splittings on the surface 0.29 eV (31%) too low and the 3 recombinations 0.28 eV (22%) too high. In rev-vdW-DF2, 29 differences between them of over 0.2 eV (0.87 on average) were 58% off, and 86% had the right sign. So rev-vdW-DF2 missed our pass mark (0.2 eV and 25%, with differences under 50% off and 85% right in sign). RPBE met it. Trends between faces are barely tested. No measured case had a halogen, a precursor or a large ligand, or was on Mo or a silicide.", "In all 26 whole reactions that were checked against tabulated enthalpies (of metal halides, carbonyls and RuO₄), all four methods put the way from the gaseous precursor to the film too far uphill, by a mean 1.6 to 1.9 eV a molecule (47% to 57% of the mean size). Their spread doesn't show this error, and how it's shared among the steps is unknown.", "A random 162 steps were searched again on PET-MAD alone, about three times as hard and from another seed. In rev-vdW-DF2 its top was over 0.1 eV lower (about 14% of a typical barrier) in 24, and that much higher in 11. Only 10 of the lower ones were converged saddles that lead to the products, and those were at most 0.5 eV lower.", "As a test of the program alone, VASP made r²SCAN+rVV10 single points on the same structures for 1099 steps of smaller fragments without spin. Its barriers differed from our DFT code's by a mean 0.004 eV (0.6% of their mean size), and by at most 0.03."], "outcome": "The top is a saddle that was converged on DFT's forces, with a negative curvature along its mode. DFT relaxations from its two sides gave the structures before and after it. Those could stop at 0.05 eV/Å, so either may be a shelf and no true minimum.", "top_above_the_reactants_eV": {"rev-vdW-DF2": 0.07, "r²SCAN+rVV10": 0.07, "optB88-vdW": 0.08, "RPBE": 0.09, "range": "0.02 eV, of values near zero (0.01 eV without RPBE)"}, "reaction_energy_eV": {"rev-vdW-DF2": -1.26, "r²SCAN+rVV10": -1.43, "optB88-vdW": -1.13, "RPBE": -1.07, "range": "0.36 eV, 29% of their mean size (0.30 eV without RPBE)", "signs": "agree"}, "rates": {"about": "By transition-state theory, at kT/h over the highest in free energy of the top and the two sides, with no tunnelling, diffusion or count of equivalent paths. Where two fragments meet, a constant is per site, and is to be multiplied by both coverages. The adsorbate's atoms vibrate harmonically on a rigid slab, with imaginary modes and those under 50 cm⁻¹ raised to that, which understates the entropy of what is loosely bound.", "°C": [200, 300, 400], "forward": {"rev-vdW-DF2_zero_point_change_to_the_top_eV": -0.04, "rev-vdW-DF2_prefactor_over_the_top_at_300_°C_per_s": "4.0e+12", "log10_rate_constant_per_s": {"rev-vdW-DF2": [12.2, 12.3, 12.4], "r²SCAN+rVV10": [12.2, 12.3, 12.4], "optB88-vdW": [12.2, 12.3, 12.3], "RPBE": [12.0, 12.1, 12.2], "range": [0.2, 0.2, 0.2], "range_without_RPBE": [0.0, 0.0, 0.1]}}, "backward": {"rev-vdW-DF2_zero_point_change_to_the_top_eV": 0.0, "rev-vdW-DF2_prefactor_over_the_top_at_300_°C_per_s": "2.3e+13", "log10_rate_constant_per_s": {"rev-vdW-DF2": [-1.0, 1.6, 3.4], "r²SCAN+rVV10": [-2.7, 0.2, 2.2], "optB88-vdW": [0.4, 2.8, 4.4], "RPBE": [0.9, 3.2, 4.7], "range": [3.6, 3.0, 2.5], "range_without_RPBE": [3.1, 2.6, 2.2]}}}, "in_rev-vdW-DF2": {"apart": {"Mo(CH2CHCH2)3*": "Mo to 4 Mo; C to 3 Mo (×3); H to 1 Mo (×3); C to 1 Mo (×4); C to 2 Mo", "Mo(CH2CHCH2)2*": "Mo to 4 Mo; C to 2 Mo (×4); C to 1 Mo (×2)", "CH2CHCH2*": "C to 2 Mo; H to 1 Mo (×2); C to 1 Mo; C to 3 Mo"}, "along_the_path": {"before": {"eV_against_the_top_on_the_structures_mesh": -0.06, "parting_Mo1–C15_Å": 2.35, "bonded": "Mo to 4 Mo; C to 3 Mo (×3); H to 1 Mo (×3); C to 1 Mo (×4); C to 2 Mo"}, "top": {"eV_against_the_top_on_the_structures_mesh": 0.0, "parting_Mo1–C15_Å": 2.65, "bonded": "Mo to 4 Mo; C to 3 Mo (×2); H to 1 Mo (×3); C to 1 Mo (×4); C to 2 Mo (×2)"}, "after": {"eV_against_the_top_on_the_structures_mesh": -0.85, "parting_Mo1–C15_Å": 5.24, "bonded": "Mo to 4 Mo; C to 3 Mo (×4); H to 1 Mo (×4); C to 1 Mo (×3); C to 2 Mo"}}, "at_the_top": {"bonds_to_the_slab_Å": {"Mo1–Mo(s)": [2.42, 2.56, 2.81, 2.9], "C2–Mo(s)": [2.31, 2.35, 2.46], "H4–Mo(s)": [2.13], "C5–Mo(s)": [2.38], "C10–Mo(s)": [2.22], "C13–Mo(s)": [2.32, 2.4], "H14–Mo(s)": [2.07], "C15–Mo(s)": [2.31], "C18–Mo(s)": [2.28], "C21–Mo(s)": [2.29, 2.36], "C23–Mo(s)": [2.39, 2.48, 2.49], "H25–Mo(s)": [2.09]}, "own_bonds_Å": {"Mo1–C5": 2.41, "C2–C5": 1.51, "Mo1–C7": 2.17, "C5–C7": 1.46, "C10–C13": 1.47, "Mo1–C15": 2.65, "C13–C15": 1.5, "Mo1–C18": 2.36, "C18–C21": 1.5, "C21–C23": 1.51, "C23–H25": 1.14}, "bader_charge_e": -2.26, "bader_charges_e": {"Mo1": 0.66, "C2": -0.45, "C5": -0.26, "C7": -0.28, "C10": -0.3, "C13": -0.3, "C15": -0.31, "C18": -0.35, "C21": -0.31, "C23": -0.43}, "work_function_eV": {"clean": 4.84, "with_it": 4.05}, "d_band_centre_of_the_bonded_atoms_when_clean_eV": -0.2, "largest_move_of_a_slab_atom_Å": 0.19, "wavenumbers_cm-1": "86i 97 111 116 140 156 187 203 204 228 239 250 290 330 331 334 354 381 409 418 459 460 487 495 527 546 569 576 632 651 741 780 822 843 859 870 874 927 962 976 983 999 1018 1042 1051 1064 1092 1114 1120 1156 1162 1231 1237 1269 1286 1332 1351 1352 1359 1385 2496 2526 2532 2633 2637 2715 2818 2841 2859 2914 2958 2973 2976 3011 3050", "structure_Å": "Mo1 0.00 0.00 1.95; C2 3.37 -0.59 1.79; H3 4.25 -1.18 2.17; H4 3.59 0.49 2.08; C5 2.12 -1.01 2.51; H6 2.09 -2.08 2.77; C7 1.51 -0.12 3.50; H8 1.12 -0.61 4.41; H9 2.02 0.82 3.71; C10 -3.52 -3.73 2.10; H11 -4.57 -3.52 2.38; H12 -3.09 -4.53 2.71; C13 -2.72 -2.52 1.83; H14 -3.33 -1.58 1.99; C15 -1.27 -2.31 2.18; H16 -0.75 -3.27 2.42; H17 -1.14 -1.68 3.10; C18 -1.97 1.20 2.44; H19 -2.69 0.51 2.90; H20 -1.13 1.41 3.17; C21 -2.60 2.48 1.99; H22 -2.07 3.38 2.37; C23 -4.09 2.62 1.84; H24 -4.59 3.30 2.55; H25 -4.57 1.60 2.05; Mo(s) 1.84 -1.38 0.18; Mo(s) 0.88 1.20 0.04; Mo(s) -0.90 -1.48 0.06; Mo(s) -1.82 1.19 0.17; Mo(s) 4.58 -1.45 0.02; Mo(s) 3.61 1.15 0.06; Mo(s) -2.75 -4.00 0.03; Mo(s) -3.69 -1.37 -0.04; Mo(s) -2.76 3.70 0.05; Mo(s) -4.58 1.17 0.01; Mo(s) -5.43 3.73 0.07"}}, "notes": ["Whatever has over nine atoms other than H is in a wider cell than the rest. Each energy is taken against its own cell's clean slab."], "run_times": ["a search for a fragment's poses with the learned potential PET-MAD (125 atoms): 1,179 s on 16 vCPUs (AMD EPYC).", "a search for a step's saddles with the learned potential PET-MAD (125 atoms): 2,097 s on 16 vCPUs (AMD EPYC).", "rev-vdW-DF2 search for a saddle and its ends in our DFT code, with the learned potential PET-MAD choosing the steps (125 atoms): 3,041 s on 16 vCPUs (AMD EPYC).", "rev-vdW-DF2 relaxation of a slab in our DFT code (100 atoms): 112 s on 16 vCPUs (AMD EPYC).", "rev-vdW-DF2 single point on a slab in our DFT code, with a search for lower electronic states, 3 runs (100 to 125 atoms): 64 to 815 s each on 16 vCPUs (AMD EPYC).", "r²SCAN+rVV10 single point on a slab in our DFT code, with a search for lower electronic states, 2 runs (100 to 125 atoms): 253 to 428 s each on 16 vCPUs (AMD EPYC).", "optB88-vdW single point on a slab in our DFT code, with a search for lower electronic states, 2 runs (100 to 125 atoms): 78 to 156 s each on 16 vCPUs (AMD EPYC).", "RPBE single point on a slab in our DFT code, with a search for lower electronic states, 2 runs (100 to 125 atoms): 63 to 142 s each on 16 vCPUs (AMD EPYC).", "searches for saddles and their ends with a learned potential, and not DFT (125 atoms): 13 s on one shared H100.", "rev-vdW-DF2 force constants of an adsorbate by finite differences in our DFT code, 5 runs (125 atoms): 1,401 to 1,822 s each on 16 vCPUs (AMD EPYC)."]}